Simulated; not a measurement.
{"formula": "Ac2GaSi", "space_group": "P2_1/m", "property": "plasma frequency and Fermi velocity", "method": {"name": "r²SCAN", "program": "The DFT code and BoltzTraP2 26.3.1", "known_error": "In our tests on 28 metals, its plasma frequencies missed the measured ones by 13% in the median and were mostly too high, most of all in the magnets Fe and FeSn, at 1.7 and 2.6 times the measured."}, "notes": ["BoltzTraP2 interpolated the bands from 248 irreducible k-points. The sums over the Fermi surface are at 300 K, without spin–orbit coupling. The plasma frequency is Drude's, unscreened. All electrons are taken to have one mean free path λ, which isn't calculated. Correlations that make electrons heavier are left out.", "These are the figures of the magnetic order that is given, and can change much with that order.", "The remaining notes are on the crystal's structure and ground state.", "r²SCAN can give a metal moments that are too large, or that the real one lacks, and can choose the wrong order."], "values": {"plasma_frequency_eV": 2.74, "rms_fermi_velocity_1e5_m_per_s": 4.49, "resistivity_times_mean_free_path_1e-16_ohm_m2": 32.1, "lowest_plasma_frequency_eV": 1.81, "highest_plasma_frequency_eV": 3.62, "resistivity_times_mean_free_path_along_best_axis_1e-16_ohm_m2": 19.8, "resistivity_times_mean_free_path_along_worst_axis_1e-16_ohm_m2": 69.3, "spin_polarisation_of_current_percent": 2}, "structure": {"cell": {"a": 6.438, "b": 4.226, "c": 9.291, "beta": 108.55}, "sites": [["Ac", "2e", 0.2129, 0.25, 0.4287], ["Ac", "2e", 0.7172, 0.25, 0.9293], ["Ga", "2e", 0.6539, 0.25, 0.2808], ["Si", "2e", 0.1531, 0.25, 0.7832]], "relaxed_in": "r²SCAN", "starting_structure": "a calculated one from the Alexandria database"}, "ground_state": {"method": "r²SCAN", "program": "dft", "energy_above_hull_meV_per_atom": 5, "magnetic_order": "ferrimagnetic"}, "notes_on_the_results": {"notes": ["The plasma frequency is 3.62 eV along b, 2.48 at 2° from a and 1.81 at 2° from the normal to the ab plane, with a root mean square of 2.74.", "The resistivity times λ is 19.8 × 10⁻¹⁶ Ω m² along b, 35.1 along a and 69.3 normal to the ab plane, with a harmonic mean of 32.1.", "The mean plasma frequency is 1.92 eV for the spin of the positive moments and 1.96 eV for the spin of the negative moments, which add in squares. In these sums the two spins have 0.23 and 0.19 states per eV and atom, with root-mean-square velocities of 4.25 and 4.75 × 10⁵ m/s. With one relaxation time, the current's spin polarisation is 2%, in favour of the spin of the negative moments."]}, "run_times": {"this_property": ["r²SCAN single point with band energies, 5 runs (8 atoms, 378 k-points, spin-polarised): from 85 s (bands at 95 k-points) to 2.4 min (bands at 248 k-points) on 16 vCPUs (Intel Xeon), summing to 10 min.", "BoltzTraP2, band interpolation and Boltzmann transport, 2 runs (8 atoms): 4 s (10 bands, 95 irreducible k-points) and 4 s (11 bands, 248 irreducible k-points) on 4 vCPUs (AMD EPYC).", "Together these used 2.7 vCPU-hours."]}}